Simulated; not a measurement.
{"what": "Modifying a surface, as before an etch: NH₂ replaced by F, on β-Si₃N₄(0001) with 6.0 NH₂ and 6.0 NH per nm²", "coverage": "1 exchange in the cell, which is 0.7 per nm², or 1/3 for each (1×1) cell of the unreconstructed face", "series": "The coverage changes, through 1, 3, 6 and 9 in the cell.", "method": "Plane-wave PAW DFT in our DFT code, with a smooth cutoff centred on 570 eV, a Γ-centred 2×2 mesh, a dipole correction, and Gaussian smearing of 0.02 eV, extrapolated to zero. Slabs and gases were relaxed in r²SCAN+rVV10. RPBE, rev-vdW-DF2 and HSE06 are single points on the r²SCAN+rVV10 structures and lattice, and of those only rev-vdW-DF2 has dispersion. The cell keeps the untreated lattice, so a modified layer can be strained. Energies have no zero-point, thermal or spin–orbit terms, and none is a barrier. Each slab's energy had a search for lower electronic states, spin-polarised ones included (a lighter one in HSE06). Each gas is the lowest of a few shapes, in each functional's own lowest spin, which needn't be the measured ground state.", "starting_surface": "H₄₅N₆₉Si₄₅, over 149.9 Å². The slab was cut from the bulk crystal, with five atomic planes. Its lowest layers are held at the bulk's places, and their cut bonds are capped with H. Its top was annealed with the learned potential PET-MAD-S 1.6, and r²SCAN+rVV10 then chose among several forms. The crystal's own narrow channels run straight through the slab, to its held back.", "search": "Basin hopping with short anneals, on the learned potentials PET-MAD-XS and PET-MAD-S (1.6), which have no spin, tried 4,186 structures, with the added atoms on the surface, in its bonds and beneath it. The lowest structures with other added elements were also tried here, first on a learned potential. The surface's own atoms could move, but none was added or lost beyond the exchange, which fixes only the net composition. A structure didn't count if a molecule had come off (but for a hydride that hydrogen bonds hold), if two like added atoms had bonded, if one lay among the held atoms, or if it stood over 6 Å above the starting top. DFT calculated 5 of them and relaxed 5, with PET-MAD-S choosing the optimiser's steps. The lowest in this cell needn't be the real surface's form, nor one that it can reach.", "known_errors": "This surface's values haven't been checked against measurements. On elemental metals, r²SCAN+rVV10 overbound 14 measured adatoms by a mean 12% of their bonds (0.41 eV), and RPBE erred by 5%. Against nine measured enthalpies of reactions among main-group gases, the bare electronic energies were off by a mean 2% (0.16 eV) in r²SCAN+rVV10, 8% in RPBE, 5% in rev-vdW-DF2 and 2% in HSE06. Against four of tungsten's fluorides, which also lack spin–orbit coupling, r²SCAN+rVV10 overbound by a mean 7% (0.9 eV). Removal energies haven't been checked against measurements, and aren't etch rates. They can jump by several eV between coverages, with how well the hole heals. Of about 1,600 whose remaining atoms another calculation also reached, a fifth were over 10% lower with the rest in its lowest known form. RPBE's removal energies can be far below the others'. In one test each on Si, TiN and HfO₂, relaxing the slabs in RPBE at its own volume raised them by 1, 5 and 19% (up to 0.65 eV), which closed under a fifth of that difference. A second search, twice as hard and from another seed, ended over 0.05 eV a cell above or below the first in 3 of 78 plain overlayers, and in 33 of 76 rebuilt layers. Those 33 differed by a median 3% of the mean reaction energy (0.04 eV), and four by over 10%. On the same structures and one k-point, VASP differed from our DFT code by a mean 0.7% in both 173 reaction energies (0.01 eV) and 100 removal energies (0.03 eV).", "lowest_structure_in_r²SCAN+rVV10": "The added atoms lie on the surface, and break none of its back bonds.", "reaction_energies_eV (negative is downhill)": [{"reaction": "NH₂(surface) + HF(g) → F(surface) + NH₃(g)", "mean_from_the_starting_surface": {"r²SCAN+rVV10": -1.04, "RPBE": -1.14, "rev-vdW-DF2": -0.94, "HSE06": -1.06}, "methods_on_its_sign": "they agree"}, {"reaction": "NH₂(surface) + 1/2 F₂(g) → F(surface) + 1/2 N₂(g) + H₂(g)", "mean_from_the_starting_surface": {"r²SCAN+rVV10": -2.86, "RPBE": -3.04, "rev-vdW-DF2": -2.81, "HSE06": -2.85}, "methods_on_its_sign": "they agree"}], "the_modified_layer": {"about": "All in r²SCAN+rVV10, as means over each group. For the surface's own atoms, two numbers are the values before and after the modification. Bonds are judged by distance. A back bond joins two of the starting surface's atoms, other than H and terminal groups, and counts as broken once it's 25% longer or another atom has gone into it. ICOHP (more negative for a stronger covalent bond, and not a bond energy) and the bond order ICOBI come from our DFT code's own, still provisional projection, and compare only between bonds of the same elements. Bader's charges are left out where their basins are in doubt. Löwdin's depend on the projection, and show only trends.", "added_atoms": [{"atoms": "1 F, bonded to 1 Si", "height_over_those_Å": 1.29, "Bader_charge_e": -0.89, "Löwdin_charge_e": -0.5, "F–Si": {"length_Å": 1.607, "ICOHP_eV": -8.54, "ICOBI": 0.62}}], "lowest_and_highest_added_atom_over_the_starting_top_Å": [-1.02, -1.02], "mean_distance_to_the_nearest_like_added_atom_Å": {"F": 13.16}, "the_surface's_atoms": [{"atoms": "1 Si, bonded to 1 F of the added atoms", "rise_Å": -0.05, "Bader_charge_e": [3.22, 3.26], "change_of_Löwdin_charge_e": 0.14, "back_bonds_an_atom": {"before": 3.0, "kept": 3.0}, "kept_back_bonds": {"to": "N", "length_Å": [1.723, 1.708], "ICOHP_eV": [-8.21, -8.47], "ICOBI": [0.793, 0.816]}}], "broken_back_bonds_in_the_cell": 0}, "levels_eV": {"about": "The edges are the highest filled and lowest empty levels on the mesh, from the vacuum over the top face. The whole slab's are often states of its untreated back, so the upper half's take only levels with a third or more of their weight above about the starting slab's middle, and can jump by 1 eV or more as a level crosses that share. They are a thin slab's, which may be surface states, and aren't the bulk's ionisation energy or electron affinity.", "edges": {"r²SCAN+rVV10": {"before": {"whole_slab": [-4.25, -0.52], "upper_half": [-4.41, -0.52]}, "after": {"whole_slab": [-4.42, -0.54], "upper_half": [-4.57, -0.54]}}, "HSE06": {"before": {"whole_slab": [-4.84, -0.63], "upper_half": [-5.01, -0.63]}, "after": {"whole_slab": [-5.02, -0.65], "upper_half": [-5.17, -0.65]}}}, "rise_of_the_vacuum_level_over_the_held_atoms'_potential": {"r²SCAN+rVV10": 0.18, "RPBE": 0.17, "rev-vdW-DF2": 0.17, "HSE06": 0.19}}, "other_structures": {"others_that_r²SCAN+rVV10_relaxed_to_within_0.01_to_0.2_eV_a_cell": 0, "some_with_other_sites_or_bonds (which needn't be the next lowest)": [{"r²SCAN+rVV10_energy_above_this_one_eV_a_cell": 1.1, "added_atoms": "1 F bonded to 1 Si. Broken bonds of the surface's own: 1. New ones: 1."}]}, "structure": {"about": "Relaxed in r²SCAN+rVV10, in Cartesian Å, and without its 81 deepest atoms.", "cell": [[13.158, 0.0, 0.0], [-6.579, 11.395, 0.0], [0.0, 0.0, 29.0]], "added": ["F 8.61 5.21 10.26"], "others": ["H -2.69 8.40 11.29", "H 2.05 1.92 11.28", "H 10.44 0.83 11.28", "H 2.05 9.52 11.28", "H 3.88 4.61 11.28", "H 7.23 1.07 11.27", "H 0.65 4.84 11.27", "H 7.20 8.60 11.27", "H -0.44 5.91 10.61", "H 11.90 1.28 10.61", "H 6.06 9.62 10.59", "H 6.09 2.06 10.59", "H 5.32 5.10 10.59", "H 1.77 0.43 10.58", "H -1.28 8.94 10.57", "H 1.79 8.03 10.57", "N 10.92 1.12 10.44", "N -2.25 8.72 10.44", "N 0.15 5.11 10.44", "N 2.09 1.38 10.43", "N 4.33 4.92 10.43", "N 6.72 1.28 10.43", "N 2.11 8.98 10.43", "N 6.72 8.88 10.42", "H 9.35 2.86 9.72", "H -2.30 5.62 9.68", "H -0.52 3.06 9.64", "H 4.17 1.82 9.63", "H -3.66 10.29 9.63", "H 6.10 6.89 9.63", "H 4.16 9.43 9.62", "H 2.93 6.48 9.62", "H -0.49 10.70 9.62", "N 2.19 3.80 9.18", "N 8.77 0.01 9.18", "N 8.77 7.60 9.17", "Si 10.47 0.24 9.02", "Si -2.68 7.83 9.02", "Si 3.90 4.02 9.02", "Si 7.72 1.37 9.02", "Si 1.54 2.21 9.02", "Si 7.72 8.97 9.02", "Si 1.54 9.81 9.02", "Si 1.15 5.16 9.02", "Si 8.12 6.03 8.97", "N 6.43 6.20 8.95", "N -0.16 10.01 8.94", "N -4.41 10.33 8.94", "N 2.17 6.52 8.94", "N -0.16 2.41 8.94", "N -2.02 6.25 8.94", "N 4.56 10.06 8.94", "N 4.56 2.45 8.94", "N 8.72 2.75 8.93", "N 4.39 7.59 7.66", "N 10.96 3.80 7.65", "N -2.19 11.39 7.65", "Si 5.42 6.20 7.56", "Si 5.07 9.19 7.56", "N 4.41 4.80 7.56", "N -2.17 8.60 7.56", "Si 2.67 7.40 7.56", "Si -1.16 10.00 7.56", "Si -1.17 2.41 7.56", "Si -3.91 11.20 7.56", "N 1.96 8.97 7.56", "N 0.22 5.22 7.56", "N 1.95 1.38 7.56", "Si 9.24 3.60 7.56", "N 6.79 9.02 7.56", "Si 5.08 1.58 7.56", "N 10.98 1.01 7.55", "Si -1.50 5.38 7.55", "N 6.79 1.41 7.55", "N 8.55 5.19 7.54"]}, "run_times": ["r²SCAN+rVV10 relaxation of the starting surface in our DFT code, with other functionals' single points (159 atoms): 418 s on 16 vCPUs (AMD EPYC).", "r²SCAN+rVV10 relaxations of a gas in our DFT code, with other functionals' single points, 5 runs (2 to 4 atoms): 29 to 1,851 s each on 8 vCPUs (AMD EPYC).", "relaxations with the treatment undone, on the learned potential PET-MAD-S (1.6): 538 s on 16 vCPUs (Intel Xeon).", "HSE06 single points in our DFT code, from r²SCAN+rVV10's states (159 atoms): 39 s on one H100.", "basin hopping on the learned potentials PET-MAD-XS and PET-MAD-S (1.6), 2 runs (157 atoms): 3,534 to 4,056 s each on 16 vCPUs (AMD EPYC).", "r²SCAN+rVV10 relaxations of a coverage's candidates in our DFT code, with other functionals' single points (157 atoms): 1,584 s on 16 vCPUs (Intel Xeon).", "relaxations with a learned potential, and not DFT (157 atoms): 1 s on one shared H100.", "a look for atoms to remove, on the learned potential PET-MAD-S (1.6): 1 s on 16 vCPUs (AMD EPYC).", "HSE06 single points in our DFT code, from r²SCAN+rVV10's states (157 atoms): 35 s on one H200."]}